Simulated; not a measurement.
{"formula": "RhPt2Cu", "space_group": "R-3m", "property": "electric field gradients and quadrupole couplings", "method": {"name": "r²SCAN", "program": "dft", "known_error": "These runs use the DFT code's usual PAW data, as the ground state did."}, "notes": ["The gradients are for atoms at rest. Vzz is the tensor's principal value of largest size. A coupling is the size of eQVzz/h, for the isotope's tabulated quadrupole moment Q (Stone, IAEA, INDC(NDS)-0833, 2021).", "Spin–orbit coupling is left out, which can move the gradients at and beside Pt. In our tests it moved some heavy elements' by next to nothing, and Bi's in Bi₂Se₃ by over half.", "We haven't compared a gradient at Pt with measurement, so the known error doesn't cover it.", "The gradients are those of the magnetic state, whose order, uneven filling of the orbitals or slight distortion can give a site a gradient or an asymmetry that the structure's symmetry forbids. Where it makes a site's atoms differ, the largest is given. An NQR line leaves out the hyperfine field of that order, which would split it.", "The remaining notes are on the crystal's structure and ground state.", "The magnetic orders were compared without spin–orbit coupling, which is strong on Rh, and can change which is lowest."], "caution": "Some of these results are doubtful; see the notes after them.", "structure": {"cell": {"a": 2.724, "c": 26.338}, "sites": [["Rh", "3a", 0, 0, 0], ["Pt", "6c", 0, 0, 0.2471], ["Cu", "3b", 0, 0, 0.5]], "relaxed_in": "r²SCAN", "starting_structure": "a calculated one from the Alexandria database"}, "values": {"sites": {"Rh": {"Vzz_1e21_V_per_m2": -1.66, "asymmetry": 0.0}, "Pt": {"Vzz_1e21_V_per_m2": -1.44, "asymmetry": 0.0, "Vzz_axis": "along c"}, "Cu": {"Vzz_1e21_V_per_m2": -2.22, "asymmetry": 0.0, "isotope": "63Cu", "quadrupole_coupling_size_MHz": 11.8, "highest_NQR_line_MHz": 5.91}}}, "ground_state": {"method": "r²SCAN", "program": "dft", "energy_above_hull_meV_per_atom": 48, "magnetic_order": "ferromagnetic"}, "notes_on_the_results": {"notes": ["By Löwdin's projections in the DFT code, Pt's d orbitals hold 8.97 electrons, and dxy + dx²−y² − (dxz + dyz)/2 − dz² is −0.16, with z along the axis of Vzz. These counts move charge from anions to cations, so they compare only between sites with like neighbours, and to about 0.03 electron. A positive imbalance makes Vzz more positive, but uneven p orbitals, which aren't counted, often outweigh it.", "The gradient at Pt is what is left of large parts that cancel.", "At Rh and Cu, a coarser mesh of k-points may change the gradient by up to a quarter, or by 0.04 × 10²¹ V/m² where it is small.", "The remaining notes are on the crystal's structure and ground state.", "The crystal lies 48 meV per atom above another structure of this formula, one from Alexandria in space group Cmmm.", "DFT often gives a metal weak moments that the real one lacks, so this one's may not be real."]}, "run_times": {"this_property": ["r²SCAN single point with electric field gradients (4 atoms, 21,296 k-points, spin-polarised): 2.4 min on 16 vCPUs (Intel Xeon).", "r²SCAN single point with electric field gradients on a coarser k-mesh as a check (4 atoms, 8,192 k-points, spin-polarised): 28 s on 16 vCPUs (Intel Xeon).", "r²SCAN single point (4 atoms, 3,456 k-points, spin-polarised): 2.2 min on 4 vCPUs (Intel Xeon).", "Together these used 55 vCPU-minutes."]}}